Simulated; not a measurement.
{"formula": "KUPuBr6", "space_group": "P-31c", "property": "electric field gradients and quadrupole couplings", "method": {"name": "r²SCAN+U (U = 1 eV on uranium and 1 eV on Pu)", "program": "dft", "known_error": "In our tests on 74 crystals, none a known magnet or with a U, 83 quadrupole couplings lay typically 10% from the measured ones, but small ones can be far off, and in four salts with nearly degenerate d orbitals Fe's Mössbauer splittings were mostly 1.6 to 3 times too large."}, "notes": ["The gradients are for atoms at rest. Vzz is the tensor's principal value of largest size. A coupling is the size of eQVzz/h, for the isotope's tabulated quadrupole moment Q (Stone, IAEA, INDC(NDS)-0833, 2021).", "Spin–orbit coupling is left out, which can move the gradients at and beside U and Pu. In our tests it moved some heavy elements' by next to nothing, and Bi's in Bi₂Se₃ by over half.", "The gradients are those of the magnetic state, whose order, uneven filling of the orbitals or slight distortion can give a site a gradient or an asymmetry that the structure's symmetry forbids. Where it makes a site's atoms differ, the largest is given. An NQR line leaves out the hyperfine field of that order, which would split it.", "The remaining notes are on the crystal's structure and ground state.", "The ground state's moments on uranium and plutonium are the spins alone, without the orbital moments that spin–orbit coupling brings. The real moments on uranium and plutonium, and their order, may be quite different, or they may vanish.", "The ground state's two gaps alone don't show whether spin–orbit coupling has inverted the bands.", "In our tests on UO₂, CeO₂ and CeF₃, the gap in r²SCAN+U was about 1 to 3 eV too narrow (against the measured gaps in Chen and Kaltsoyannis, J. Phys. Chem. C 126, 11426, 2022; Lukens et al., Chemical Science, 2023; and Itoh et al., Journal of Luminescence, 2009).", "With spin–orbit coupling a gap in r²SCAN+U is usually too narrow, unless the bands are inverted, so it needn't be nearer the real one than the gap without.", "r²SCAN+U can choose the wrong magnetic order, or give one to a crystal that really has none."], "caution": "The crystal's structure or ground state is in some doubt; see the notes after the results.", "values": {"sites": {"K": {"Vzz_1e21_V_per_m2": 0.133, "asymmetry": 0.0, "isotope": "39K", "quadrupole_coupling_size_MHz": 0.194, "highest_NQR_line_MHz": 0.097}, "U": {"Vzz_1e21_V_per_m2": null}, "Pu": {"Vzz_1e21_V_per_m2": null}, "Br": {"Vzz_1e21_V_per_m2": -7.68, "asymmetry": 0.3, "Vzz_axis": "at 85° to its shortest bond (to U)", "isotope": "79Br", "quadrupole_coupling_size_MHz": 57.3, "highest_NQR_line_MHz": 29.1}}}, "structure": {"cell": {"a": 7.683, "c": 13.977}, "sites": [["K", "2b", 0, 0, 0], ["U", "2c", "1/3", "2/3", 0.25], ["Pu", "2d", "2/3", "1/3", 0.25], ["Br", "12i", 0.0083, 0.3658, 0.1298]], "relaxed_in": "r²SCAN+U (U = 1 eV on uranium and 1 eV on Pu)", "starting_structure": "a calculated one from the Alexandria database"}, "ground_state": {"method": "r²SCAN+U", "program": "dft", "energy_above_hull_meV_per_atom": 37, "magnetic_order": "ferromagnetic", "kind_of_order_is_decided_in_this_method": false}, "notes_on_the_results": {"notes": ["In 10²¹ V/m², Vzz comes out as −3.52 (asymmetry 0.00) at U and +4.58 (asymmetry 0.00) at Pu. That isn't given as a value, since the f shell may be partly filled, and this calculation can't be relied on for which of its orbitals are filled.", "By Löwdin's projections, Br's p orbital along the axis of Vzz holds 1.86 electrons, and the two across it 1.78 each on average. These counts move charge from anions to cations, so they compare only between sites with like neighbours, and to about 0.03 electron. In our tests an imbalance of under 0.2 electron followed the gradient poorly.", "The remaining notes are on the crystal's structure and ground state.", "The lowest calculated mixture of competing phases rests on the fitted energy of U, with which that metal's compounds can be off by 1 eV for each of its atoms. Alloys and other metal-rich compounds of U are left out in r²SCAN+U, and one of them might lower the mixture.", "The magnetic order is undecided, since the lowest states are too close to rank with confidence.", "The electrons with a U may settle in several states, and this is the lowest that a search found in this cell."]}, "run_times": {"this_property": ["r²SCAN+U single point with electric field gradients (18 atoms, 75 k-points, spin-polarised): 88 s on 16 vCPUs (Intel Xeon).", "r²SCAN+U single point (18 atoms, 75 k-points, spin-polarised): 2.0 min on 16 vCPUs (Intel Xeon).", "Together these used 55 vCPU-minutes."]}}